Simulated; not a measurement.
{"material": "A free film of polar orthorhombic (Pca2₁) HfO2 with (010) faces, 6 layers of cations thick, in a 2×1 cell, at its crystal's own lattice, bare, doped with 1 × (1 Ti for Hf) in the cell", "series": ["A free film of HfO2, 6 layers of cations thick, with 4 in each, at its crystal's own lattice, doped with 1 × (1 Ti for Hf) in the cell. What changes is the phase and its face.", "A free film of polar orthorhombic (Pca2₁) HfO2 with (010) faces, 6 layers of cations thick, in a 2×1 cell, at its crystal's own lattice, bare, doped with 1 × (a dopant's neutral group) in the cell. What changes is the dopant.", "A free film of a compound in the phase polar orthorhombic (Pca2₁) with (010) faces, 6 layers of cations thick, in a 2×1 cell, at its crystal's own lattice, bare, doped with 1 × (1 Ti for the host's cation) in the cell. What changes is the compound."], "method": "Plane-wave PAW DFT in VASP 6.6.1, with static nuclei and a 600 eV cutoff, on a neutral periodic film of Hf23TiO48 with 14 Å of vacuum and a dipole correction. It was cut from the crystal's r²SCAN+rVV10 structure (indexed on a cell of 5.225, 5.015 and 5.038 Å at 90.0°, 90.0° and 90.0°), with a face of 10.076 × 5.225 Å at 90.0°. Energies are on a 1×2 k-mesh that is shifted off Γ. Levels are on a 1×2 one with Γ, which can miss a band's edge, and so are HSE06's energies, as differences from r²SCAN+rVV10's. One-shot HSE06 is HSE06's energy and levels on r²SCAN+rVV10's orbitals, without self-consistency. There is no vibrational energy, substrate or electrode. The cell has 24 cation sites, 4 in each layer, so the dopants aren't dilute. At each depth the learned potential PET-MAD, with an electrostatic term of ours, searched their sites and surroundings, from the undoped film's r²SCAN+rVV10 structure. The dopants stay in the named layers of cations, or for an anion beside them, and anything that only balances their charge may lie about a layer further. The middle is only 2 layers under a face's, so it isn't the bulk. It is both central layers, which dopants may share, so the sign of the vacuum's step there can depend on which the search took. r²SCAN+rVV10 relaxed the lowest few, with every atom free and steps from PET-MAD, and the other functionals' values are single points on the lowest that keeps the phase, or failing that the lowest. For the solution energy the undoped film takes up 1 cation of rutile TiO2 and gives off 1 cation of monoclinic HfO2. By our own mark, a doped film keeps its phase if the bonds of the half of its cations that lie furthest from the dopants are, as vectors, within 0.16 Å of the undoped film's on average.", "known_errors": ["r²SCAN+rVV10's segregation energies, against 4 estimated from annealed surfaces (Y in ZrO2 and Al2O3, Ca in MgO and Mg in Al2O3): 143% off on average (our mark is 50%), and 3 are too large in size; 4 of 4 have the right sign. This missed our marks. Their trends across dopants, and the solution energies, are unchecked.", "The crystals' ionisation energies in HSE06, one-shot or self-consistent, against 9 from photoemission on oxides and GaN: 7% off on average (our mark is 10%), and 3 are too large in size; the changes between them are 71% off (mark 50%), and 24 of 27 go the right way. This missed our marks.", "A search with twice the effort, from another seed, found a lower form, by over 0.05 eV a cell, in 3 of 35 of the dopants' depths that keep their phase. The largest gain was 1.05 eV a cell, or 70% of their mean solution energy.", "In PBEsol, Quantum ESPRESSO's energies for each area differ from VASP's by 1.1% on average, in 82 of our bare films.", "On average over the 348 of our bare HfO2 films that had both, one-shot HSE06 differs from self-consistent HSE06 by 0.3% in the energy for each area, +0.05 eV (+0.6%) in the ionisation energy and +0.13 eV (+2.5%) in the gap.", "Another code, our DFT code, with its own PAW files, puts the polar, antipolar and tetragonal crystals' r²SCAN+rVV10 energies over the monoclinic's within 2.1 meV per cation of VASP's, and within 3.5%.", "A dopant's own empty level may be further off. One-shot gaps are wider than self-consistent ones by 10% in TiO2, 32% in CeO2, and within 5% of them in our other compounds that had both.", "A doped film often has several nearly tied forms, and which is lowest can change the vacuum's step by 1 eV, or as much as its whole size."], "thickness_at_the_crystal's_density_nm": 1.5, "segregation_energy_eV_per_Ti": {"about": "The film's energy with the dopants there, over that with them in its middle.", "in the top layer": {"r²SCAN+rVV10": -0.781, "r²SCAN": -0.75, "PBEsol": -0.748, "LDA": -0.751, "one-shot HSE06": -0.727, "methods_agree_on_the_sign": "yes"}, "in the second layer": {"r²SCAN+rVV10": -0.461, "r²SCAN": -0.433, "PBEsol": -0.406, "LDA": -0.403, "one-shot HSE06": -0.4, "methods_agree_on_the_sign": "yes"}}, "about_the_edges": "Against the vacuum beside each face. The film's own edges are its last filled and first empty levels, wherever in the film they lie.", "the_undoped_film's_own_edges_eV": {"r²SCAN+rVV10": {"top": {"ionisation_energy": 8.13, "electron_affinity": 3.77}, "bottom": {"ionisation_energy": 8.1, "electron_affinity": 3.74}, "gap": 4.36}, "one-shot HSE06": {"top": {"ionisation_energy": 8.9, "electron_affinity": 3.35}, "bottom": {"ionisation_energy": 8.87, "electron_affinity": 3.31}, "gap": 5.56}}, "about_the_sites": "Coordinations are Hoppe's effective ones, with their weighted bond lengths, and charges are Bader's.", "with_the_dopants": {"in the top layer": {"search": "PET-MAD relaxed 178 starts, of which 0 left the phase, and r²SCAN+rVV10 relaxed 3. Of PET-MAD's starts, 4 came from the forms that like dopants or hosts take. The others ended +0.01 and +0.02 eV from this one.", "r²SCAN+rVV10_change_in_the_bonds_far_from_them_A": 0.0, "that_change_in_each_layer_from_the_top_A": [0.1, 0.04, 0.01, 0.0, 0.0, 0.0], "solution_energy_eV_per_Ti": {"r²SCAN+rVV10": -0.663, "r²SCAN": -0.659, "PBEsol": -0.661, "LDA": -0.624, "one-shot HSE06": -0.636, "methods_agree_on_the_sign": "yes"}, "change_from_the_undoped_film_in_the_top's_vacuum_over_the_bottom's_eV": {"r²SCAN+rVV10": -0.2, "r²SCAN": -0.2, "PBEsol": -0.19, "LDA": -0.18}, "the_film's_own_edges_eV": {"r²SCAN+rVV10": {"top": {"ionisation_energy": 7.95, "electron_affinity": 3.99}, "bottom": {"ionisation_energy": 8.12, "electron_affinity": 4.15}, "gap": 3.96}, "one-shot HSE06": {"top": {"ionisation_energy": 8.72, "electron_affinity": 3.14}, "bottom": {"ionisation_energy": 8.89, "electron_affinity": 3.31}, "gap": 5.58}}, "r²SCAN+rVV10_sites": [{"what": "Ti", "depth_under_the_top_layer_A": 0.04, "coordination": 4.2, "bond_A": 1.883, "bader_charge_e": 2.27}]}, "in the second layer": {"search": "PET-MAD relaxed 177 starts, of which 0 left the phase, and r²SCAN+rVV10 relaxed 2. Of PET-MAD's starts, 3 came from the forms that like dopants or hosts take. The others ended +0.02 eV from this one.", "r²SCAN+rVV10_change_in_the_bonds_far_from_them_A": 0.01, "that_change_in_each_layer_from_the_top_A": [0.08, 0.11, 0.07, 0.02, 0.01, 0.01], "solution_energy_eV_per_Ti": {"r²SCAN+rVV10": -0.343, "r²SCAN": -0.342, "PBEsol": -0.318, "LDA": -0.277, "one-shot HSE06": -0.309, "methods_agree_on_the_sign": "yes"}, "change_from_the_undoped_film_in_the_top's_vacuum_over_the_bottom's_eV": {"r²SCAN+rVV10": -0.15, "r²SCAN": -0.15, "PBEsol": -0.13, "LDA": -0.13}, "the_film's_own_edges_eV": {"r²SCAN+rVV10": {"top": {"ionisation_energy": 7.99, "electron_affinity": 4.69}, "bottom": {"ionisation_energy": 8.11, "electron_affinity": 4.81}, "gap": 3.3}, "one-shot HSE06": {"top": {"ionisation_energy": 8.76, "electron_affinity": 3.76}, "bottom": {"ionisation_energy": 8.88, "electron_affinity": 3.87}, "gap": 5.01}}, "r²SCAN+rVV10_sites": [{"what": "Ti", "depth_under_the_top_layer_A": 2.56, "coordination": 5.7, "bond_A": 1.954, "bader_charge_e": 2.34}]}, "in the middle": {"search": "PET-MAD relaxed 202 starts, of which 0 left the phase, and r²SCAN+rVV10 relaxed 3. Of PET-MAD's starts, 4 came from the forms that like dopants or hosts take. The others ended +0.14 and +0.19 eV from this one.", "r²SCAN+rVV10_change_in_the_bonds_far_from_them_A": 0.04, "that_change_in_each_layer_from_the_top_A": [0.04, 0.09, 0.18, 0.16, 0.06, 0.02], "solution_energy_eV_per_Ti": {"r²SCAN+rVV10": 0.118, "r²SCAN": 0.091, "PBEsol": 0.087, "LDA": 0.127, "one-shot HSE06": 0.091, "methods_agree_on_the_sign": "yes"}, "change_from_the_undoped_film_in_the_top's_vacuum_over_the_bottom's_eV": {"r²SCAN+rVV10": 0.02, "r²SCAN": 0.02, "PBEsol": 0.02, "LDA": 0.02}, "the_film's_own_edges_eV": {"r²SCAN+rVV10": {"top": {"ionisation_energy": 8.17, "electron_affinity": 5.23}, "bottom": {"ionisation_energy": 8.12, "electron_affinity": 5.18}, "gap": 2.94}, "one-shot HSE06": {"top": {"ionisation_energy": 8.94, "electron_affinity": 4.24}, "bottom": {"ionisation_energy": 8.89, "electron_affinity": 4.19}, "gap": 4.7}}, "r²SCAN+rVV10_sites": [{"what": "Ti", "depth_under_the_top_layer_A": 5.01, "coordination": 5.5, "bond_A": 1.946, "bader_charge_e": 2.34}]}}, "r²SCAN+rVV10_structure_with_the_dopants_in_the_top_layer": {"cell_A": [[10.076, 0.0, 0.0], [0.0, 5.225, 0.0], [0.0, 0.0, 29.0]], "fractional_positions": {"O": "0.4863 0.3656 0.7582; 0.1995 0.4031 0.7563; 0.0015 0.7725 0.7499; 0.7207 0.7884 0.7475; 0.2290 0.8968 0.6978; 0.7423 0.2494 0.6868; 0.9981 0.2491 0.6844; 0.4859 0.2228 0.6743; 0.4993 0.7270 0.6725; 0.2481 0.3973 0.6702; 0.7516 0.7318 0.6619; 0.0019 0.7542 0.6614; 0.8052 0.1175 0.6026; 0.3099 0.1268 0.6012; 0.0498 0.3627 0.5990; 0.5697 0.3288 0.5957; 0.5378 0.8157 0.5820; 0.0627 0.8775 0.5751; 0.2964 0.6325 0.5748; 0.8122 0.6220 0.5735; 0.5017 0.2252 0.5082; 0.2503 0.2659 0.5082; 0.7523 0.2560 0.5078; 0.9996 0.2372 0.5078; 0.5030 0.7371 0.4958; 0.7516 0.7634 0.4945; 0.9998 0.7356 0.4934; 0.2510 0.7690 0.4933; 0.5639 0.3768 0.4297; 0.0472 0.3652 0.4263; 0.8133 0.1218 0.4263; 0.2922 0.1720 0.4226; 0.3214 0.6604 0.4063; 0.8017 0.6355 0.4019; 0.0603 0.8741 0.4013; 0.5560 0.8782 0.4000; 0.5004 0.2630 0.3407; 0.7477 0.2384 0.3405; 0.2474 0.2713 0.3310; 0.0022 0.6185 0.3303; 0.2396 0.7786 0.3280; 0.4944 0.7405 0.3165; 0.7493 0.7431 0.3162; 0.9808 0.1131 0.3055; 0.4592 0.1947 0.2559; 0.7377 0.2176 0.2493; 0.2421 0.6393 0.2441; 0.9588 0.6394 0.2418", "Hf": "0.3359 0.2019 0.7244; 0.6162 0.5222 0.7167; 0.8683 0.9378 0.7091; 0.6181 0.0106 0.6368; 0.1307 0.0635 0.6365; 0.8748 0.4515 0.6345; 0.4061 0.4872 0.6261; 0.8801 0.9658 0.5433; 0.1205 0.5375 0.5416; 0.3716 0.9662 0.5415; 0.6334 0.5275 0.5394; 0.3814 0.4680 0.4636; 0.1212 0.0346 0.4613; 0.8725 0.4617 0.4598; 0.6317 0.0293 0.4587; 0.1546 0.5188 0.3754; 0.6234 0.5420 0.3683; 0.3692 0.9869 0.3665; 0.8823 0.9399 0.3650; 0.6136 0.0559 0.2919; 0.3649 0.4742 0.2865; 0.8625 0.4211 0.2854; 0.0935 0.8199 0.2763", "Ti": "0.1178 0.6049 0.7149"}}, "run_times": ["a crystal's r²SCAN+rVV10 relaxation in VASP, with steps from PET-MAD, 7 runs (6 to 12 atoms): 218 to 519 s each on 8 vCPUs (AMD EPYC).", "a search of the faces with the learned potential PET-MAD, 4 runs (36 to 72 atoms): 121 to 389 s each on 16 vCPUs (AMD EPYC, Intel Xeon).", "a film's r²SCAN+rVV10 relaxation in VASP, with steps from PET-MAD, 17 runs (36 to 72 atoms): 500 to 1,425 s each on 16 vCPUs (AMD EPYC, Intel Xeon).", "a crystal's r²SCAN+rVV10 relaxation in VASP, with steps from PET-MAD, 3 runs (12 to 24 atoms): 415 to 482 s each on 16 vCPUs (AMD EPYC).", "a search of the dopants' sites with the learned potential PET-MAD, 6 runs (72 atoms): 117 to 194 s each on 32 vCPUs (AMD EPYC, Intel Xeon).", "a search of the dopants' sites with the learned potential PET-MAD, 6 runs (72 atoms): 16 to 137 s each on 8 vCPUs (AMD EPYC, Intel Xeon).", "a film's single points in VASP, in r²SCAN+rVV10, r²SCAN, PBEsol and the LDA, with Bader's charges by critic2, 4 runs (72 atoms): 1,202 to 1,863 s each on 16 vCPUs (AMD EPYC).", "a film's one-shot HSE06 single point in VASP, after one in r²SCAN+rVV10, 4 runs (72 atoms): 718 to 1,621 s each on 16 vCPUs (AMD EPYC, Intel Xeon).", "a crystal's single points in VASP, in r²SCAN+rVV10, r²SCAN, PBEsol and the LDA, with Bader's charges by critic2, 2 runs (6 to 24 atoms): 170 to 393 s each on 8 vCPUs (AMD EPYC).", "a crystal's one-shot HSE06 single point in VASP, after one in r²SCAN+rVV10, 3 runs (6 to 24 atoms): 135 to 206 s each on 8 vCPUs (AMD EPYC).", "a crystal's single points in VASP, in r²SCAN+rVV10, r²SCAN, PBEsol and the LDA, with Bader's charges by critic2 (12 atoms): 176 s on 16 vCPUs (AMD EPYC)."]}